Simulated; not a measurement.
{"formula": "HfZrMoZn", "space_group": "P4mm", "property": "plasma frequency and Fermi velocity", "method": {"name": "r²SCAN", "program": "The DFT code and BoltzTraP2 26.3.1", "known_error": "In our tests on 28 metals, its plasma frequencies missed the measured ones by 13% in the median and were mostly too high, most of all in the magnets Fe and FeSn, at 1.7 and 2.6 times the measured."}, "notes": ["BoltzTraP2 interpolated the bands from 605 irreducible k-points. The sums over the Fermi surface are at 300 K, without spin–orbit coupling. The plasma frequency is Drude's, unscreened. All electrons are taken to have one mean free path λ, which isn't calculated. Correlations that make electrons heavier are left out."], "values": {"plasma_frequency_eV": 4.75, "rms_fermi_velocity_1e5_m_per_s": 4.26, "resistivity_times_mean_free_path_1e-16_ohm_m2": 9.93, "lowest_plasma_frequency_eV": 3.97, "highest_plasma_frequency_eV": 5.09, "resistivity_times_mean_free_path_along_best_axis_1e-16_ohm_m2": 8.72, "resistivity_times_mean_free_path_along_worst_axis_1e-16_ohm_m2": 13.8}, "structure": {"cell": {"a": 3.39, "c": 6.408}, "sites": [["Hf", "1a", 0, 0, 0], ["Zr", "1a", 0, 0, 0.4816], ["Mo", "1b", 0.5, 0.5, 0.2384], ["Zn", "1b", 0.5, 0.5, 0.7461]], "relaxed_in": "r²SCAN", "starting_structure": "a calculated one from the Alexandria database"}, "ground_state": {"method": "r²SCAN", "program": "dft", "energy_above_hull_meV_per_atom": 36, "magnetic_order": "none"}, "notes_on_the_results": {"notes": ["The plasma frequency is 5.09 eV in the ab plane and 3.97 along c, with a root mean square of 4.75. On their own k-mesh, these sums have 0.87 states per eV and atom at the Fermi level.", "The resistivity times λ is 8.72 × 10⁻¹⁶ Ω m² in the ab plane and 13.8 along c, with a harmonic mean of 9.93."]}, "run_times": {"this_property": ["r²SCAN single point with band energies, 5 runs (4 atoms, 576 k-points): from 13 s (bands at 105 k-points) to 25 s (bands at 605 k-points) on 4 vCPUs (AMD EPYC), summing to 1.7 min.", "BoltzTraP2, band interpolation and Boltzmann transport, 3 runs (4 atoms, 5 bands): from 5 s (105 irreducible k-points) to 8 s (605 irreducible k-points) on 4 vCPUs (AMD EPYC), summing to 19 s.", "Together these used 8.0 vCPU-minutes."]}}